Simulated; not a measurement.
{"formula": "ScMg4", "space_group": "I4/mmm", "property": "relaxed structure and formation energy", "method": {"name": "r²SCAN", "program": "dft", "known_error": "On alloys and other crystals with few anions or none in our tests, it missed measured formation enthalpies by 0.05 eV per atom and volumes by 1.5% on average. Its competing phases and elements may have used one too. Put on one zero, their energies agreed within 0.13 meV per atom in nine of ten, but about one magnetic run in fifty ended in another state."}, "notes": ["A learned potential took the relaxation's first steps, and DFT finished it. No distortion of lower symmetry was looked for, except any that an order of spins or orbitals brings, so the crystal may be unstable against one.", "The hull is built from a list of measured and predicted phases of these elements, in the same method. Most of those were relaxed by a learned potential and then loosely by DFT, which in a few left the potential's cell as it was.", "In our tests the cohesive energies of 22 transition metals missed by 0.4 eV per atom on average, and a compound carries its elements' errors in proportion.", "The states at the Fermi level are averaged over about 0.1 eV.", "A label such as Mg1 counts that element's sites, in the structure's order.", "The formation energy is relative to hcp Sc (ferromagnetic in r²SCAN, unlike the real metal; the moments lower it by about 40 meV per atom) and hcp Mg."], "caution": "Some of these results are doubtful; see the notes after them.", "values": {"formation_energy_eV_per_atom": -0.022, "energy_above_hull_meV_per_atom": 4, "cohesive_energy_eV_per_atom": 2.2, "band_gap_eV": 0.0, "states_at_fermi_level_per_eV_per_atom": 0.5, "unenhanced_sommerfeld_coefficient_mJ_per_K2_per_mol_of_atoms": 1.19, "density_g_per_cm3": 2.06, "volume_Å3_per_atom": 22.87, "magnetic_order": "antiferromagnetic", "kind_of_order_is_decided_in_this_method": true, "net_moment_μB_per_formula_unit": 0.0, "dimensions_of_bonding": 3, "is_polar": false, "nearest_neighbours_Å": {"Mg–Mg": 3.09, "Sc–Mg": 3.18}, "neighbours": {"Sc": "8 Mg at 3.18 Å and 4 Sc at 3.34 Å [cuboctahedron]", "Mg1": "12 Mg (4 at 3.09, 4 at 3.10 and 4 at 3.34 Å) [cuboctahedron]", "Mg2": "8 Mg (4 at 3.09 and 4 at 3.34 Å) and 4 Sc at 3.18 Å [cuboctahedron]"}, "lowest_mixture_of_other_formulas": [{"formula": "ScMg3", "space_group": "P6_3/mmc", "share_of_atoms": 0.6, "formation_energy_eV_per_atom": -0.033, "structure_is_from": "the Materials Project"}, {"formula": "ScMg7", "space_group": "I4/mmm", "share_of_atoms": 0.4, "formation_energy_eV_per_atom": -0.017, "structure_is_from": "Alexandria"}], "energy_above_that_mixture_meV_per_atom": 4}, "structure": {"cell": {"a": 3.336, "c": 20.556}, "sites": [["Sc", "2a", 0, 0, 0], ["Mg", "4e", 0, 0, 0.201], ["Mg", "4e", 0, 0, 0.3964]], "relaxed_in": "r²SCAN", "before_relaxation": {"source": "a calculated one from the Alexandria database", "space_group": "I4/mmm", "cell": {"a": 3.268, "c": 21.59}, "sites": [["Sc", "2a", 0, 0, 0], ["Mg", "4e", 0, 0, 0.2006], ["Mg", "4e", 0, 0, 0.3978]]}}, "notes_on_the_results": {"notes": ["Learned potentials relaxed some other structures of this formula and put them higher, and DFT didn't calculate them, so one may still be lower.", "DFT often gives a metal weak moments that the real one lacks, so this one's may not be real."]}, "run_times": {"relaxation_and_ground_state": ["The learned potential PET-MAD, first guess at the structure, which DFT may not use (5 atoms): 11 s on 4 vCPUs (Intel Xeon).", "r²SCAN single point, 14 runs: from 6 s (5 atoms, 288 k-points, light settings) to 27 s (5 atoms, 1,024 k-points, spin-polarised) on 4 vCPUs (AMD EPYC), summing to 3.5 min.", "r²SCAN single point, 4 runs (spin-polarised): from 8 s (10 atoms, 196 k-points, light settings) to 15 s (20 atoms, 144 k-points, light settings) on 16 vCPUs (AMD EPYC), summing to 47 s.", "r²SCAN relaxation (5 atoms, 324 k-points, spin-polarised, 6 steps): 22 s on 4 vCPUs (AMD EPYC).", "r²SCAN relaxation, 4 runs (spin-polarised): from 12 s (5 atoms, 1,125 k-points, 7 steps) to 21 s (10 atoms, 512 k-points, 6 steps) on 16 vCPUs (AMD EPYC), summing to 73 s.", "r²SCAN single point with band energies (10 atoms, 512 k-points, bands at 120 k-points, spin-polarised): 11 s on 16 vCPUs (AMD EPYC).", "Together these used 51 vCPU-minutes."]}}